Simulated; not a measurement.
{"formula": "IrSi3", "space_group": "P6_3mc", "property": "relaxed structure and ground state", "method": {"name": "optB88-vdW", "program": "VASP 6.6.1", "in_general": "The crystal is relaxed with density functional theory in VASP, a plane-wave PAW code, using optB88-vdW, a nonlocal van der Waals functional, with spin. DFT starts from a learned potential's guess (PET-MAD or PET-OMat) where that lies near the starting structure, and from the starting structure too where the guess goes far. A few collinear magnetic orders are tried wherever a moment survives, and the relaxation keeps the starting symmetry unless such an order lowers it. All this is at 0 K, for perfectly ordered crystals, without zero-point energy, spin–orbit coupling or a Hubbard U. VASP gives the energies, forces and stresses, and our own optimiser moves the atoms and the cell, with the stress corrected for the finite cutoff."}, "structure": {"cell": {"a": 4.799, "c": 6.47}, "sites": [["Ir", "2b", "1/3", "2/3", 0], ["Si", "6c", 0.1668, 0.8332, 0.3216]], "relaxed_in": "optB88-vdW", "starting_structure": "a calculated one from the Materials Project", "before_relaxation": {"space_group": "P6_3mc", "cell": {"a": 4.778, "c": 6.423}, "sites": [["Ir", "2b", "1/3", "2/3", 0], ["Si", "6c", 0.1673, 0.8327, 0.3268]]}}, "values": {"volume_Å3_per_atom": 16.13, "density_g_per_cm3": 7.12, "formation_energy_eV_per_atom": 0.194, "band_gap_eV": 0.0, "magnetic_order": "none"}, "notes_on_the_results": {"notes": ["Relaxed IrSi₃: space group P6_3mc, 8 atoms in the primitive cell, 16.13 Å³ per atom, 7.12 g/cm³", "Neighbours: Ir has 9 Si (3 at 2.50 and 6 at 2.66 Å). Si has 4 Si at 2.40 Å and 3 Ir (1 at 2.50 and 2 at 2.66 Å).", "Formation energy: 0.194 eV per atom, from fcc Ir (space group Fm-3m) and Si (space group Fd-3m).", "Magnetism: no moments survive from a start with parallel spins.", "Band gap (optB88-vdW): none, so it is a metal. The density of states at the Fermi level, averaged over about 0.1 eV, is 0.80 per eV per atom."]}, "run_times": {"this_calculation": ["The learned potential PET-MAD, first guess at the structure, which DFT may not use (8 atoms): 11 s on 4 vCPUs (Intel Xeon).", "VASP, optB88-vdW single point, 2 runs (8 atoms): 20 s (48 k-points, spin-polarised, light settings) and 41 s (486 k-points) on 16 vCPUs (Intel Xeon).", "The learned potential PET-OMat, finite-difference Hessian to precondition DFT's relaxation (8 atoms): 8 s on 4 vCPUs (Intel Xeon).", "VASP, optB88-vdW relaxation (8 atoms, 245 k-points, 4 steps): 84 s on 16 vCPUs (Intel Xeon).", "VASP, optB88-vdW single point with band energies (8 atoms, 384 k-points, bands at 100 k-points): 54 s on 16 vCPUs (Intel Xeon).", "Together these used 54 vCPU-minutes."]}}